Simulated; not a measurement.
{"formula": "Cd2ZnSe2S", "space_group": "Cmc2_1", "property": "phonon spectrum", "method": {"name": "harmonic phonons by finite displacements in r²SCAN+rVV10", "program": "The DFT code for the forces and phonopy 4.13 for the interpolation, with our own scripts for the force constants and sums", "known_error": "In our tests of r²SCAN on insulators without moments, the highest optical frequency at Γ, without any longitudinal shift, was typically 1.3% from the measured one (91 crystals) and the entropy at 298 K 1.2% (62), with nine in ten within about 6 and 4%, but one soft polar mode was 30% too low."}, "notes": ["The force constants are from frozen waves at 6 distinct wavevectors, on a superlattice that is at least 13 Å across.", "The LO–TO splitting is from Born charges and ε∞ found by perturbation theory with r²SCAN.", "The optical frequencies at Γ are without the shift of the longitudinal modes.", "The sums over the modes are given whether or not the crystal survives to each temperature, and leave out anharmonicity and thermal expansion.", "An instability between the calculated wavevectors could be missed, as could a weak one to a uniform strain.", "The Debye temperature is that of a Debye spectrum with the same mean frequency, and can lie far from the usual one, which rests on the sound waves.", "The dispersion's lines are in the reciprocal axes of the conventional cell, and run from Γ up to the wave that doubles the primitive cell. A point with * is interpolated, which is least sure for the lowest branches, and can make a real mode imaginary. At ζ = 0 the longitudinal modes have their shift for that direction.", "Wavevectors q are in the reciprocal axes of the conventional cell.", "The remaining notes are on the crystal's structure and ground state.", "The gap in r²SCAN+rVV10 is typically 20 to 30% too narrow, by our tests."], "structure": {"cell": {"a": 12.505, "b": 7.166, "c": 6.708}, "sites": [["Cd", "8b", 0.1588, 0.1754, 0], ["Zn", "4a", 0, 0.3515, 0.4833], ["Se", "8b", 0.1557, 0.1793, 0.6059], ["S", "4a", 0, 0.3563, 0.1348]], "relaxed_in": "r²SCAN+rVV10", "starting_structure": "a calculated one from the Alexandria database"}, "values": {"has_imaginary_modes": false, "highest_frequency_cm-1": 322, "optical_frequencies_at_gamma_cm-1": [39, 39, 56, 59, 67, 68, 69, 73, 75, 88, 132, 133, 137, 144, 163, 170, 171, 175, 178, 181, 185, 186, 188, 204, 204, 204, 207, 265, 271, 276, 291, 308, 309], "highest_longitudinal_frequency_at_gamma_cm-1": 322, "frequencies_at_zone_boundary_cm-1": {"q = (0, 0, 1/2)": [32, 32, 34, 34, 38, 38, 51, 51, 73, 73, 74, 74, 107, 107, 144, 144, 160, 160, 174, 174, 181, 181, 182, 182, 191, 191, 204, 204, 208, 208, 267, 267, 288, 288, 313, 313], "q = (1, 0, 0)": [33, 39, 43, 46, 46, 51, 56, 58, 62, 72, 78, 86, 88, 102, 133, 134, 153, 163, 169, 175, 179, 180, 182, 183, 187, 189, 202, 206, 214, 221, 266, 275, 284, 292, 308, 310], "q = (1/2, 1/2, 0)": [36, 41, 41, 45, 47, 48, 53, 59, 63, 67, 79, 89, 92, 103, 133, 140, 141, 164, 174, 175, 177, 179, 184, 185, 189, 191, 202, 207, 208, 219, 266, 270, 277, 302, 309, 311], "q = (1/2, 1/2, 1/2)": [42, 42, 44, 44, 49, 49, 56, 56, 59, 59, 70, 70, 124, 124, 130, 130, 153, 153, 178, 178, 180, 180, 183, 183, 191, 191, 206, 206, 213, 213, 266, 266, 290, 290, 312, 312], "q = (1, 0, 1/2)": [42, 42, 42, 42, 47, 47, 59, 59, 60, 60, 69, 69, 125, 125, 126, 126, 156, 156, 178, 178, 181, 181, 181, 181, 189, 189, 209, 209, 212, 212, 270, 270, 286, 286, 310, 310]}, "dispersion_cm-1": {"(ζ, 0, 0)": {"ζ = 0": [0, 0, 0, 39, 40, 56, 59, 67, 68, 69, 73, 75, 88, 133, 133, 137, 144, 163, 171, 175, 176, 178, 181, 186, 187, 188, 204, 204, 207, 227, 265, 276, 289, 291, 308, 309], "ζ = 1/2*": [23, 25, 43, 50, 53, 53, 57, 59, 60, 66, 70, 74, 87, 122, 133, 136, 149, 164, 170, 176, 177, 178, 185, 185, 186, 188, 202, 206, 210, 224, 265, 275, 287, 291, 308, 309], "ζ = 1": [33, 39, 43, 46, 46, 51, 56, 58, 62, 72, 78, 86, 88, 102, 133, 134, 153, 163, 169, 175, 179, 180, 182, 183, 187, 189, 202, 206, 214, 221, 266, 275, 284, 292, 308, 310]}, "(0, ζ, 0)": {"ζ = 0": [0, 0, 0, 39, 40, 56, 59, 68, 68, 69, 73, 75, 88, 132, 133, 138, 144, 163, 170, 171, 175, 181, 185, 186, 188, 197, 204, 204, 207, 212, 265, 271, 276, 307, 309, 312], "ζ = 1/2*": [36, 37, 39, 46, 47, 48, 53, 59, 59, 68, 80, 89, 89, 116, 123, 140, 142, 165, 173, 175, 175, 179, 183, 187, 189, 193, 203, 204, 210, 217, 266, 270, 277, 302, 309, 311], "ζ = 1": [33, 39, 43, 46, 46, 51, 56, 58, 62, 72, 78, 86, 88, 102, 133, 134, 153, 163, 169, 175, 179, 180, 182, 183, 187, 189, 202, 206, 214, 221, 266, 275, 284, 292, 308, 310]}, "(0, 0, ζ)": {"ζ = 0": [0, 0, 0, 39, 40, 56, 59, 67, 69, 69, 73, 75, 89, 132, 133, 137, 145, 163, 170, 175, 178, 181, 185, 185, 188, 198, 204, 204, 204, 208, 265, 271, 286, 291, 308, 322], "ζ = 1/4*": [20, 20, 37, 38, 46, 48, 50, 62, 68, 71, 71, 74, 83, 133, 139, 139, 152, 161, 171, 175, 179, 180, 184, 184, 188, 196, 204, 204, 206, 208, 265, 270, 286, 290, 309, 319], "ζ = 1/2": [32, 32, 34, 34, 38, 38, 51, 51, 73, 73, 74, 74, 107, 107, 144, 144, 160, 160, 174, 174, 181, 181, 182, 182, 191, 191, 204, 204, 208, 208, 267, 267, 288, 288, 313, 313]}}, "density_of_states": {"bin_width_cm-1": 20, "percent_of_modes": [0, 5, 18, 10, 2, 2, 6, 5, 10, 13, 11, 0, 0, 6, 4, 6, 0]}, "mean_frequency_cm-1": 152, "mean_frequency_by_element_cm-1": {"Cd": 100, "Zn": 146, "Se": 152, "S": 259}, "debye_temperature_of_the_mean_frequency_K": 291, "widest_gap_cm-1": 38, "branch_groups": [{"branches": 30, "range_cm-1": [0, 227], "kinetic_energy_percent": {"Se": 40, "Cd": 39, "Zn": 18}}, {"branches": 6, "range_cm-1": [265, 322], "kinetic_energy_percent": {"S": 85}}], "zero_point_energy_meV_per_atom": 28.2, "vibrational_free_energy_meV_per_atom": {"50 K": 27, "100 K": 21, "200 K": -3, "298 K": -37, "600 K": -187, "1000 K": -445}, "vibrational_entropy_J_per_K_mol_atoms": {"50 K": 6.6, "100 K": 15.6, "200 K": 29.3, "298 K": 38.5, "600 K": 55.4, "1000 K": 68.0}, "isochoric_heat_capacity_J_per_K_mol_atoms": {"50 K": 9.4, "100 K": 16.7, "200 K": 22.1, "298 K": 23.6, "600 K": 24.6, "1000 K": 24.8}, "isochoric_specific_heat_at_298_K_J_per_g_K": 0.294, "mean_on_site_force_constant_N_per_m": {"Cd": 92, "Zn": 103, "Se": 126, "S": 138}, "rms_displacement_along_one_axis_at_298_K_Å": {"Cd": 0.137, "Zn": 0.122, "Se": 0.118, "S": 0.111}, "rms_displacement_along_one_axis_at_0_K_Å": {"Cd": 0.047, "Zn": 0.049, "Se": 0.045, "S": 0.052}, "rms_displacement_by_axis_at_298_K_Å": {"Cd": {"a": 0.131, "b": 0.136, "c": 0.143}, "Zn": {"a": 0.124, "b": 0.119, "c": 0.121}, "Se": {"a": 0.111, "b": 0.118, "c": 0.124}, "S": {"a": 0.117, "b": 0.108, "c": 0.107}}}, "ground_state": {"method": "r²SCAN+rVV10", "program": "dft", "energy_above_hull_meV_per_atom": 22, "magnetic_order": "none"}, "notes_on_the_results": {"notes": ["The zone's boundary is listed only where a wave doubles the cell. The softest mode there has 63% of its kinetic energy on Cd and 31% on Se. Cd moves furthest."]}, "run_times": {"this_property": ["r²SCAN+rVV10 single point (12 atoms, 128 k-points): 52 s on 4 vCPUs (AMD EPYC).", "r²SCAN+rVV10 single point, 86 runs: from 15 s (12 atoms, 128 k-points) to 94 s (24 atoms, 64 k-points) on 16 vCPUs, summing to 59 min.", "r²SCAN DFPT permittivity and Born charges with their ground state (12 atoms, 96 k-points, further k-points of its own for the field's response): 3.4 min on 4 vCPUs (Intel Xeon 6975P-C).", "phonopy, phonon spectrum and thermal properties from given force constants (12 atoms): 7 s on 4 vCPUs (Intel Xeon).", "phonopy, phonon density of states from given force constants (12 atoms): 3 s on 4 vCPUs (Intel Xeon).", "phonopy, phonon dispersion from given force constants (12 atoms): 2 s on 4 vCPUs (Intel Xeon).", "Together these used 16 vCPU-hours."]}}